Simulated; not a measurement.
{"formula": "Sr4OF6", "space_group": "P4_2/nmc", "property": "electronic permittivity and Born charges", "method": {"name": "HSE06 perturbation theory, with the ions held, on the structure from r²SCAN", "program": "dft", "known_error": "In our tests of HSE06 on 19 crystals without moments, the electronic permittivity was typically 2% from the measured one, and at worst 35% too low."}, "notes": ["The indices and the reflectance, at normal incidence, hold well below the gap and above the vibrations, and the polarisability is by Clausius and Mossotti's relation. A single permittivity is a mean over directions, and the single index and the reflectance follow from the mean electronic permittivity. The principal indices are listed lowest first, and the birefringence is their spread.", "Tensors have x along a and y in the plane of a and b, and a Born tensor is that of the atom at its site's listed position, with a row for each direction of the field. An element's sites are numbered in the structure's order.", "The structure's stability wasn't tested in HSE06.", "The remaining notes are on the crystal's structure and ground state.", "The gap of a halide in r²SCAN is typically 25 to 35% too narrow, by our tests."], "values": {"electronic_permittivity": 2.22, "refractive_index": 1.49, "principal_refractive_indices": [1.485, 1.493, 1.493], "birefringence": 0.008, "reflectance_below_the_gap": 0.039, "electronic_polarisability_Å3_per_formula_unit": 13.3, "electronic_permittivity_tensor": [[2.23, 0, 0], [0, 2.23, 0], [0, 0, 2.21]], "born_charges_e": [{"site": "Sr", "mean": 2.34, "tensor": [[2.28, 0, 0], [0, 2.44, -0.26], [0, -0.22, 2.31]]}, {"site": "O", "mean": -2.08, "tensor": [[-2.2, 0, 0], [0, -2.2, 0], [0, 0, -1.84]]}, {"site": "F1", "mean": -1.24, "tensor": [[-1.25, 0, 0], [0, -1.26, 0], [0, 0, -1.22]]}, {"site": "F2", "mean": -1.2, "tensor": [[-1.18, 0.03, 0.08], [0.03, -1.18, 0.08], [0.1, 0.1, -1.24]]}]}, "structure": {"origin_choice": 2, "cell": {"a": 8.14, "c": 5.828}, "sites": [["Sr", "8g", 0.25, 0.0051, 0.046], ["O", "2a", 0.75, 0.25, 0.75], ["F", "4d", 0.25, 0.25, 0.2927], ["F", "8f", 0.5306, 0.4694, 0.25]], "relaxed_in": "r²SCAN", "starting_structure": "a calculated one from the Open Quantum Materials Database"}, "ground_state": {"method": "r²SCAN", "program": "dft", "energy_above_hull_meV_per_atom": 36, "magnetic_order": "none"}, "run_times": {"this_property": ["HSE06 single point (22 atoms, 8 k-points): 11 s on 16 vCPUs (Intel Xeon).", "HSE06 DFPT permittivity and Born charges with their ground state (22 atoms, 8 k-points, further k-points of its own for the field's response): 56 s on 16 vCPUs (Intel Xeon).", "Together these used 18 vCPU-minutes."]}}